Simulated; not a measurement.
{"film": "amorphous InGaZnO₄", "defect": "one added H", "series": "Added H atoms in amorphous InGaZnO₄, from site to site", "method": "Plane-wave PAW DFT in our DFT code, at the one k-point (¼, ¼, ¼) and at the film's own fixed lattice. r²SCAN found the structures, with the middle of a smooth cutoff at 330 eV in the searches and then at 540 eV. HSE06, DD-PBE0 and HISS are single points at those structures, at 510 eV. DD-PBE0 has 1/ε∞ = 0.276 of exact exchange, by the film's calculated ε∞, and HISS is a double range-separated hybrid. An even number of electrons was relaxed without spin, and then tested for a lower magnetic state in r²SCAN, but in the hybrids only at saddles with a narrow gap. \"HSE06, relaxed\" is no single point, but has each structure converged again in HSE06. At each charge DFT relaxed starting structures about the site, and for a full shell that stayed there a learned potential proposed more. The lowest form at the site was taken, which needn't be the lowest in the cell. Where hops were searched, it then settled, step by step, into any lower minimum that it reaches with its electrons kept, either over less than 0.2 eV or, if that minimum is no hop away, by a way no higher than its lowest hop. Values are for the settled form unless they say otherwise. H was searched throughout one sphere, of radius 3.5 Å about an O, so its forms lie at different places. At +1 it's a hydroxyl. At −1 it was searched as H⁻ on metal, and separately as a hydroxyl beside two electrons that metals trap within 4.2 Å of the H, and a level takes the lower of those in each method unless it says otherwise. That second search mostly began by drawing two metals together as the O between them made way. It had no learned potential, hops or settling, so how fast its form arises is unknown, and charge 0 wasn't started from it. A hop moves an O or H by over 1.5 Å to another site, or changes what an H is bonded to. It keeps any trapped electrons at every minimum and saddle on its way, and in r²SCAN has a barrier back of at least 0.15 eV. Its barrier is r²SCAN's highest saddle over the start, with no zero-point energy or correction for images. Where it has several, those within 0.1 eV of that one were tested too, and some lower ones, as where its prefactor is large. Its rate adds the waiting time over any of them that lengthens the wait by a quarter or more in some method. An untested one may still be the slowest. A rate is along that one way, and counts no time in any minimum but the start. A hop's end may fall further. A single hop may be undone, so these aren't the activation energies of diffusion. Climbing-image nudged elastic bands (NEBs) ran towards the likeliest neighbouring minima. A saddle was sought at each hump, and any that converged was relaxed down both sides, until saddles, or NEBs with no hump, joined the two ends, or a few rounds had run. The lowest hops found are given, with each sort of end in turn. Rates are from harmonic transition-state theory with quantum modes and no thermal expansion, times Skodje and Truhlar's tunnelling factor for a parabolic barrier. A prefactor is one saddle's rate divided by exp(−barrier/kT), so it includes the zero-point energy, which the barrier leaves out. Every method's rate has r²SCAN's prefactor, in which any other mode within 15 cm⁻¹ of zero counts as 15. The modes are the whole cell's, at the lower cutoff. Structures and charges are r²SCAN's. In, Ga and Zn count as bonded to O within 2.65, 2.35 and 2.5 Å, and to H within 2.45, 2.2 and 2.25. A bond to O is broken or made if it passes that by 0.15 Å on both sides. Coordinates are in Å from the O, the vacant site, the H or the middle of two H.", "film's_making": "The film is modelled by 8 cubic, periodic and stoichiometric cells of 168 atoms, with no surface and no hydrogen of their own. A learned potential cooled each from a melt, at 10 K/ps from 1,900 to 700 K, at no pressure. r²SCAN relaxed the cells to zero pressure, though a cube keeps a shear stress of about 1 GPa, and aged them: it put a vacancy (neutral, and +2) or a proton at each O, or a hydride beside each metal atom, relaxed, undid that and relaxed again, and kept any form that was over 0.04 eV lower with no O–O or metal–metal bond. A wider search can still find lower ones. A sputtered or ALD film isn't made so, and its structure may differ.", "known_errors": "At 34 sites r²SCAN's search was repeated with twice the effort and another seed. Of their 50 lowest barriers, 37 stayed within 0.05 eV. The rest moved by a median of 24%, and three several-fold, mostly as the defect began in another form. At the full cutoff and with opposite finite differences, 12 hops' r²SCAN prefactors moved by 0.08 of a decade (root mean square; 20%), but the harmonic approximation itself wasn't tested. Converged again in cells eight times as large, in r²SCAN at the lower cutoff, 61 barriers moved by 0.10 eV (root mean square; 12% of their mean), and most where the defect rearranges the film widely. Nine more had saddles whose filled level lay over r²SCAN's conduction edge or within 0.3 eV of it, and at least four of those ionised. Even with their electrons kept at the defect, the nine fell by 25% on average (17% in HSE06 at those structures), and two by over 75%. At the same structures, 31 r²SCAN barriers differed in VASP by 0.05 eV (root mean square; 6%). Against the RPA at the same structures, 36 barriers of defects with H were on average 12% lower in r²SCAN, and 7 to 8% in HSE06 and DD-PBE0, while HISS's scattered by 12%. For 24 of bare vacancies, the root mean square difference was 5% in HSE06 and DD-PBE0, 10% in r²SCAN and 14% in HISS. ", "lab_check": "We found no measurement of single hops in a film, or of H⁻'s, so only H⁺'s long-range diffusion was tested. For H⁺ in crystalline In₂O₃, HSE06's diffusivity at 450 °C was 6 times the measured one, within our bar of 30 times, but its activation energy was 44% (0.21 eV) too high, which misses our bar of 25%. In amorphous InGaZnO₄, HSE06's diffusivity (a geometric mean of eight cells) was off from four measured ones by a factor of 12 (from the logarithms' root mean square), within the bar of 30, being about 12 times too low at 100 °C and 19 times too high at 400. Its activation energy was 54% (0.44 eV) over the slope through those four, which misses the bar of 25%, and the other methods' were 46 to 68% over. The search was widened after the first comparison, in which HSE06 had a factor of 14 and 61%. The four are from one study, by way of a later paper's figure, of films rich in H whose ratio we took to be 1:1:1, and don't lie on one line: deuterium's slope up to 200 °C is 0.89 eV, and H's from 300 °C is 1.29. In crystalline ZnO, where we set no bar as measured slopes disagree, HSE06's diffusivity at 300 °C was about 85 times two measured ones, which traps may lower. Models of films' anneals and transistors' drift that were built on like calculations have missed their tests against measurements.", "cell": {"atoms": "In24 Ga24 Zn24 O96", "side_Å": 12.96, "film's_density_g/cm³": 5.84}, "site": "cell 4, site 102, an O that was chosen at random, apart from its cell's others", "charges": [{"charge": "+1", "start": {"hydrogen_is": "a hydroxyl", "hydrogen": [{"nearest_O_Å": 1.016, "next_O_Å": 1.55, "between_those_O_Å": 2.54, "nearest_O's_metals": "Zn at 1.94 Å (4 O), In at 2.15 Å (5 O), In at 2.30 Å (5 O)", "Bader_charge_e": 0.62}]}, "search": "30 relaxations at neighbouring places, 25 NEBs and 35 saddles", "hops": [{"hop": "the proton moves to another O", "saddles_on_the_way": 2, "H_moves_Å": [4.23], "film's_change": {"furthest_move": "O by 0.63 Å", "move_over_0.5_Å": "1 O"}, "saddle": {"its_unstable_mode_moves_most": "H", "hydrogen": [{"nearest_O_Å": 1.242, "next_O_Å": 1.24, "between_those_O_Å": 2.39, "nearest_O's_metals": "Zn at 1.92 Å (4 O), In at 2.11 Å (5 O), In at 2.30 Å (5 O)", "Bader_charge_e": 0.6}], "atoms_within_3.5_Å_of_the_moving_H_xyz": "H 0.00 0.00 0.00; O -0.27 -1.17 -0.30; O 0.46 1.10 -0.35; In -0.32 0.02 -2.04; Zn 1.19 -2.06 0.59; Zn 1.66 1.34 1.23; O 2.35 -1.06 1.77; O -2.23 0.99 -2.13; Zn 0.58 3.07 -0.84; O 1.83 -0.51 -2.65", "imaginary_wavenumber_cm⁻¹": 1224}, "end": {"hydrogen_is": "a hydroxyl", "hydrogen": [{"nearest_O_Å": 0.974, "next_O_Å": 2.71, "between_those_O_Å": 2.99, "nearest_O's_metals": "Zn at 2.05 Å (4 O), Zn at 2.15 Å (5 O), In at 2.19 Å (5 O)", "Bader_charge_e": 0.58}]}, "end_over_the_start_eV": {"r²SCAN": -0.08, "HSE06": -0.07, "DD-PBE0": -0.07, "HISS": -0.03, "HSE06, relaxed": -0.07}, "barrier_eV": {"r²SCAN": 0.77, "HSE06": 0.82, "DD-PBE0": 0.85, "HISS": 0.98, "HSE06, relaxed": 0.82}, "barrier's_range_across_methods": {"eV": 0.21, "percent_of_their_mean": 25}, "zero-point_change_eV": -0.16, "other_saddles_that_slow_it": [{"over_r²SCAN's_highest_eV": {"r²SCAN": -0.12, "HSE06": -0.16, "DD-PBE0": -0.18, "HISS": -0.29}, "imaginary_wavenumber_cm⁻¹": 427, "zero-point_change_eV": -0.02, "prefactor_THz": {"100 °C": 27.0, "250 °C": 30.0, "400 °C": 33.0}}], "rates": {"100 °C": {"prefactor_THz": 6700.0, "log10_of_the_rate_per_second": {"r²SCAN": 4.6, "HSE06": 4.3, "DD-PBE0": 4.1, "HISS": 2.6, "HSE06, relaxed": 4.3}, "range_in_decades": 2.0, "H's_rate_over_D's": 1.9}, "250 °C": {"prefactor_THz": 1200.0, "log10_of_the_rate_per_second": {"r²SCAN": 7.1, "HSE06": 6.8, "DD-PBE0": 6.7, "HISS": 5.7, "HSE06, relaxed": 6.8}, "range_in_decades": 1.5, "H's_rate_over_D's": 1.7}, "400 °C": {"prefactor_THz": 610.0, "log10_of_the_rate_per_second": {"r²SCAN": 8.5, "HSE06": 8.3, "DD-PBE0": 8.2, "HISS": 7.4, "HSE06, relaxed": 8.3}, "H's_rate_over_D's": 1.5}}, "notes": ["Its rates, and H's over D's (in r²SCAN), count the other saddle given too, while the barrier and the prefactor beside them are those of r²SCAN's highest alone. A height over it is from single points at both saddles, as the search left them, with spin tested only at a narrow gap. Relaxed HSE06 takes HSE06's."]}, {"hop": "the proton moves to another O", "saddles_on_the_way": 1, "H_moves_Å": [2.51], "film's_change": {"furthest_move": "O by 0.48 Å"}, "saddle": {"its_unstable_mode_moves_most": "H", "hydrogen": [{"nearest_O_Å": 1.211, "next_O_Å": 1.26, "between_those_O_Å": 2.39, "nearest_O's_metals": "Ga at 1.82 Å (4 O), In at 2.11 Å (6 O)", "Bader_charge_e": 0.61}], "atoms_within_3.5_Å_of_the_moving_H_xyz": "H 0.00 0.00 0.00; O -0.70 0.80 -0.58; O 0.50 -1.15 0.11; In -1.34 -1.08 -1.28; Zn 2.14 -0.67 -0.83; O -2.38 -1.05 0.64; Ga -0.07 2.20 -1.56; O 2.18 1.29 -1.17; O 1.66 1.35 1.98; Zn 0.52 -2.75 1.30; In -2.65 0.70 1.68; Ga 2.51 -0.32 2.03; Zn 2.04 2.54 0.50; Zn -0.16 1.97 2.78; O -1.58 2.50 1.71", "imaginary_wavenumber_cm⁻¹": 1137}, "end": {"hydrogen_is": "a hydroxyl", "hydrogen": [{"nearest_O_Å": 0.97, "next_O_Å": 2.41, "between_those_O_Å": 2.82, "nearest_O's_metals": "Zn at 2.03 Å (4 O), Zn at 2.07 Å (5 O), In at 2.35 Å (6 O)", "Bader_charge_e": 0.58}]}, "end_over_the_start_eV": {"r²SCAN": 0.04, "HSE06": 0.01, "DD-PBE0": 0.0, "HISS": -0.03, "HSE06, relaxed": 0.01}, "barrier_eV": {"r²SCAN": 0.81, "HSE06": 0.83, "DD-PBE0": 0.84, "HISS": 0.91, "HSE06, relaxed": 0.83}, "barrier's_range_across_methods": {"eV": 0.1, "percent_of_their_mean": 12}, "zero-point_change_eV": -0.13, "rates": {"100 °C": {"prefactor_THz": 1700.0, "log10_of_the_rate_per_second": {"r²SCAN": 4.3, "HSE06": 4.1, "DD-PBE0": 3.8, "HISS": 3.0, "HSE06, relaxed": 4.1}, "range_in_decades": 1.3, "H's_rate_over_D's": 5.1}, "250 °C": {"prefactor_THz": 440.0, "log10_of_the_rate_per_second": {"r²SCAN": 6.9, "HSE06": 6.7, "DD-PBE0": 6.5, "HISS": 5.9, "HSE06, relaxed": 6.7}, "range_in_decades": 1.0, "H's_rate_over_D's": 2.9}, "400 °C": {"prefactor_THz": 240.0, "log10_of_the_rate_per_second": {"r²SCAN": 8.3, "HSE06": 8.2, "DD-PBE0": 8.1, "HISS": 7.6, "HSE06, relaxed": 8.2}, "range_in_decades": 0.7, "H's_rate_over_D's": 2.2}}}, {"hop": "the proton moves to another O", "saddles_on_the_way": 2, "H_moves_Å": [3.02], "film's_change": {"furthest_move": "Zn by 0.83 Å", "move_over_0.5_Å": "1 Zn and 1 O", "bonds_broken": "1 Zn–O", "bonds_made": "1 Zn–O"}, "saddle": {"its_unstable_mode_moves_most": "H", "hydrogen": [{"nearest_O_Å": 1.182, "next_O_Å": 1.23, "between_those_O_Å": 2.38, "nearest_O's_metals": "Ga at 1.90 Å (4 O), In at 2.16 Å (6 O), In at 2.25 Å (5 O)", "Bader_charge_e": 0.61}], "imaginary_wavenumber_cm⁻¹": 696}, "end": {"hydrogen_is": "a hydroxyl", "hydrogen": [{"nearest_O_Å": 0.978, "next_O_Å": 2.03, "between_those_O_Å": 2.97, "nearest_O's_metals": "Ga at 1.96 Å (4 O), In at 2.24 Å (6 O), In at 2.28 Å (5 O)", "Bader_charge_e": 0.6}]}, "end_over_the_start_eV": {"r²SCAN": 0.49, "HSE06": 0.53, "DD-PBE0": 0.53, "HISS": 0.56, "HSE06, relaxed": 0.53}, "barrier's_range_across_methods": {"eV": 0.12, "percent_of_their_mean": 14}, "zero-point_change_eV": -0.14, "other_saddles_that_slow_it": [{"over_r²SCAN's_highest_eV": {"r²SCAN": -0.17, "HSE06": -0.18, "DD-PBE0": -0.2, "HISS": -0.25}, "imaginary_wavenumber_cm⁻¹": 427, "zero-point_change_eV": -0.02, "prefactor_THz": {"100 °C": 27.0, "250 °C": 30.0, "400 °C": 33.0}}], "rates": {"100 °C": {"prefactor_THz": 900.0, "log10_of_the_rate_per_second": {"r²SCAN": 3.8, "HSE06": 3.5, "DD-PBE0": 3.2, "HISS": 2.3, "HSE06, relaxed": 3.5}, "range_in_decades": 1.5, "H's_rate_over_D's": 3.2}, "250 °C": {"prefactor_THz": 300.0, "log10_of_the_rate_per_second": {"r²SCAN": 6.5, "HSE06": 6.3, "DD-PBE0": 6.1, "HISS": 5.4, "HSE06, relaxed": 6.3}, "H's_rate_over_D's": 2.2}, "400 °C": {"prefactor_THz": 180.0, "log10_of_the_rate_per_second": {"r²SCAN": 8.0, "HSE06": 7.8, "DD-PBE0": 7.7, "HISS": 7.2, "HSE06, relaxed": 7.9}, "range_in_decades": 0.8, "H's_rate_over_D's": 1.8}}, "notes": ["Its rates, and H's over D's (in r²SCAN), count the other saddle given too, while the barrier and the prefactor beside them are those of r²SCAN's highest alone. A height over it is from single points at both saddles, as the search left them, with spin tested only at a narrow gap. Relaxed HSE06 takes HSE06's."]}], "notes": ["It also shifts to and from a neighbouring place, over less than 0.2 eV and with too low a barrier back to count as a hop."]}, {"charge": "−1", "start": {"hydrogen_is": "H on metal", "hydrogen": [{"nearest_O_Å": 2.409, "its_metals": "Zn at 1.66 Å (3 O), Ga at 1.81 Å (4 O)", "Bader_charge_e": -0.45}]}, "search": "62 relaxations at neighbouring places, 45 NEBs and 43 saddles", "ionising": "It can give electrons to the conduction band, as it becomes a hydroxyl. In r²SCAN the lowest such way found has its top 1.68 eV over the start. That is only an upper bound, and has no rate, since the band lies well over its true edge at this k-point.", "hops": [{"hop": "H moves among the metals", "saddles_on_the_way": 2, "at_the_highest": "a rearrangement on the way", "H_moves_Å": [2.94], "film's_change": {"furthest_move": "Zn by 1.19 Å", "move_over_0.5_Å": "4 Zn and 1 O", "bonds_broken": "1 In–O and 4 Zn–O", "bonds_made": "5 Zn–O"}, "saddle": {"its_unstable_mode_moves_most": "H", "hydrogen": [{"nearest_O_Å": 2.279, "its_metals": "Zn at 1.71 Å (3 O), In at 2.10 Å (4 O)", "Bader_charge_e": -0.46}], "atoms_within_3.5_Å_of_the_moving_H_xyz": "H 0.00 0.00 0.00; Zn -0.71 -0.15 1.55; In 0.78 1.94 0.18; Ga 1.23 -0.75 -1.73; O 0.66 1.09 -1.89; O 0.68 1.15 2.15; O 2.09 -1.63 -0.40; O -0.13 -1.88 2.19; O -2.43 0.71 1.44; O -2.45 -1.91 0.24; Zn 1.37 -2.65 1.07; O -0.89 3.21 0.26; Zn -1.10 1.21 -2.92; O 0.31 -1.75 -2.97", "imaginary_wavenumber_cm⁻¹": 53}, "end": {"hydrogen_is": "H on metal", "hydrogen": [{"nearest_O_Å": 2.587, "its_metals": "In at 1.74 Å (4 O)", "Bader_charge_e": -0.34}]}, "end_over_the_start_eV": {"r²SCAN": 0.03, "HSE06": -0.09, "DD-PBE0": -0.12, "HISS": -0.18, "HSE06, relaxed": -0.1}, "barrier_eV": {"r²SCAN": 0.35, "HSE06": 0.31, "DD-PBE0": 0.31, "HISS": 0.31, "HSE06, relaxed": 0.32}, "barrier's_range_across_methods": {"eV": 0.04, "percent_of_their_mean": 13}, "zero-point_change_eV": -0.02, "other_saddles_that_slow_it": [{"over_r²SCAN's_highest_eV": {"r²SCAN": -0.01, "HSE06": -0.09, "DD-PBE0": -0.11, "HISS": -0.17}, "imaginary_wavenumber_cm⁻¹": 61, "zero-point_change_eV": 0.01, "prefactor_THz": {"100 °C": 4.9, "250 °C": 5.4, "400 °C": 5.6}}], "rates": {"100 °C": {"prefactor_THz": 86.0, "log10_of_the_rate_per_second": {"r²SCAN": 8.1, "HSE06": 9.4, "DD-PBE0": 9.6, "HISS": 9.7, "HSE06, relaxed": 9.3}, "range_in_decades": 1.6, "H's_rate_over_D's": 1.2}, "250 °C": {"prefactor_THz": 82.0, "log10_of_the_rate_per_second": {"r²SCAN": 9.5, "HSE06": 10.4, "DD-PBE0": 10.6, "HISS": 10.8, "HSE06, relaxed": 10.4}, "range_in_decades": 1.3}, "400 °C": {"prefactor_THz": 79.0, "log10_of_the_rate_per_second": {"r²SCAN": 10.2, "HSE06": 11.0, "DD-PBE0": 11.1, "HISS": 11.3, "HSE06, relaxed": 10.9}}}, "notes": ["Its rates, and H's over D's (in r²SCAN), count the other saddle given too, while the barrier and the prefactor beside them are those of r²SCAN's highest alone. A height over it is from single points at both saddles, as the search left them, with spin tested only at a narrow gap. Relaxed HSE06 takes HSE06's."]}, {"hop": "H moves among the metals", "saddles_on_the_way": 2, "H_moves_Å": [2.84], "film's_change": {"furthest_move": "Zn by 0.98 Å", "move_over_0.5_Å": "4 Zn and 3 O", "bonds_broken": "4 Zn–O", "bonds_made": "6 Zn–O"}, "saddle": {"its_unstable_mode_moves_most": "H", "hydrogen": [{"nearest_O_Å": 2.473, "its_metals": "Zn at 1.64 Å (4 O)", "Bader_charge_e": -0.42}], "atoms_within_3.5_Å_of_the_moving_H_xyz": "H 0.00 0.00 0.00; Zn -0.16 1.32 -0.95; Ga 2.21 -0.31 -0.12; O 1.91 1.57 0.14; O 1.52 -1.43 -1.44; O -0.14 0.41 -2.86; O -1.47 -1.52 2.00; O -1.93 2.08 -0.70; Zn 0.18 -2.80 -1.25; Zn -3.17 0.58 -0.77; O -1.32 1.19 2.87; Ga 1.42 -0.49 -3.07; O 2.99 -1.14 1.32", "imaginary_wavenumber_cm⁻¹": 69}, "end": {"hydrogen_is": "H on metal", "hydrogen": [{"nearest_O_Å": 2.492, "its_metals": "Zn at 1.72 Å (3 O), Zn at 1.82 Å (4 O)", "Bader_charge_e": -0.45}]}, "end_over_the_start_eV": {"r²SCAN": 0.33, "HSE06": 0.34, "DD-PBE0": 0.35, "HISS": 0.43, "HSE06, relaxed": 0.34}, "barrier_eV": {"r²SCAN": 0.51, "HSE06": 0.49, "DD-PBE0": 0.49, "HISS": 0.53, "HSE06, relaxed": 0.48}, "barrier's_range_across_methods": {"eV": 0.05, "percent_of_their_mean": 10}, "zero-point_change_eV": -0.03, "rates": {"100 °C": {"prefactor_THz": 23.0, "log10_of_the_rate_per_second": {"r²SCAN": 6.5, "HSE06": 6.8, "DD-PBE0": 6.7, "HISS": 6.2, "HSE06, relaxed": 6.8}, "range_in_decades": 0.7, "H's_rate_over_D's": 1.2}, "250 °C": {"prefactor_THz": 20.0, "log10_of_the_rate_per_second": {"r²SCAN": 8.4, "HSE06": 8.6, "DD-PBE0": 8.6, "HISS": 8.2, "HSE06, relaxed": 8.7}, "range_in_decades": 0.5}, "400 °C": {"prefactor_THz": 19.0, "log10_of_the_rate_per_second": {"r²SCAN": 9.5, "HSE06": 9.6, "DD-PBE0": 9.6, "HISS": 9.3, "HSE06, relaxed": 9.7}, "range_in_decades": 0.4}}}, {"hop": "from H on metal to a hydroxyl", "saddles_on_the_way": 2, "H_moves_Å": [1.66], "film's_change": {"furthest_move": "Zn by 1.10 Å", "move_over_0.5_Å": "2 Zn, 1 Ga and 1 O", "bonds_broken": "1 Ga–O and 4 Zn–O", "bonds_made": "4 Zn–O"}, "saddle": {"its_unstable_mode_moves_most": "H", "hydrogen": [{"nearest_O_Å": 1.27, "next_O_Å": 2.91, "between_those_O_Å": 2.83, "nearest_O's_metals": "Ga at 1.92 Å (4 O), Zn at 1.95 Å (4 O), Ga at 2.06 Å (5 O)", "Bader_charge_e": 0.18}], "imaginary_wavenumber_cm⁻¹": 1287}, "end": {"hydrogen_is": "a hydroxyl", "hydrogen": [{"nearest_O_Å": 1.009, "next_O_Å": 2.85, "between_those_O_Å": 2.87, "nearest_O's_metals": "Zn at 1.98 Å (4 O), Ga at 1.98 Å (4 O), Ga at 2.12 Å (5 O)", "Bader_charge_e": 0.5}], "trapped_electrons": {"of_the_highest_filled_level": "Ga with 3 O has 23% (and gains 0.83 e)"}}, "end_over_the_start_eV": {"r²SCAN": 0.92, "HSE06": 0.94, "DD-PBE0": 1.0, "HISS": 1.19, "HSE06, relaxed": 0.93}, "barrier's_range_across_methods": {"eV": 0.23, "percent_of_their_mean": 20}, "zero-point_change_eV": -0.09, "rates": {"100 °C": {"prefactor_THz": 1300.0, "log10_of_the_rate_per_second": {"HSE06": -0.2, "DD-PBE0": -0.8, "HISS": -2.9, "HSE06, relaxed": -0.2}, "range_in_decades": 2.7, "H's_rate_over_D's": 2.5}, "250 °C": {"prefactor_THz": 580.0, "log10_of_the_rate_per_second": {"HSE06": 3.8, "DD-PBE0": 3.4, "HISS": 1.9, "HSE06, relaxed": 3.9}, "range_in_decades": 1.9, "H's_rate_over_D's": 2.0}, "400 °C": {"prefactor_THz": 410.0, "log10_of_the_rate_per_second": {"HSE06": 6.1, "DD-PBE0": 5.8, "HISS": 4.6, "HSE06, relaxed": 6.1}, "range_in_decades": 1.5, "H's_rate_over_D's": 1.7}}, "notes": ["At the saddle, in r²SCAN, the highest filled level lies over the conduction edge or within 0.3 eV of it, so in a larger cell the band may take its electrons.", "At the end, in r²SCAN and HSE06, the highest filled level lies over the conduction edge or within 0.3 eV of it, so in a larger cell the band may take its electrons."]}], "notes": ["The search ended while the defect was still finding lower forms, so few of this one's hops were tried."]}], "note_on_the_runs": "A run of rough relaxations has up to four, with the time of all and the steps of the longest.", "run_times": ["rough r²SCAN relaxations of a search, in our DFT code, 15 runs (169 atoms): 54 to 488 s each on 8 vCPUs (AMD EPYC).", "rough r²SCAN bands, with their saddles and descents, in our DFT code, 70 runs (169 atoms): 75 to 2,576 s each on 8 vCPUs (AMD EPYC, Intel Xeon).", "r²SCAN saddle search and single point, in our DFT code, 8 runs (169 atoms): 232 to 673 s each on 8 vCPUs (AMD EPYC, Intel Xeon).", "single points in HSE06, DD-PBE0, HISS, with the search for lower states, in our DFT code, 7 runs (169 atoms): 38 to 61 s each on one H200.", "HSE06 saddle search and single point, in our DFT code, 3 runs (169 atoms): 26 to 33 s each on one H200.", "r²SCAN relaxation and single point, in our DFT code, 6 runs (169 atoms): 186 to 387 s each on 8 vCPUs (AMD EPYC, Intel Xeon).", "HSE06 relaxation and single point, in our DFT code, 4 runs (169 atoms): 21 to 27 s each on one H200.", "the whole cell's rough r²SCAN force constants, by finite differences, in our DFT code, 4 runs (169 atoms): 177 to 228 s each on one H200.", "rough r²SCAN relaxations of a search, in our DFT code, 12 runs (169 atoms): 149 to 688 s each on 4 vCPUs (AMD EPYC).", "single points in HSE06, DD-PBE0, HISS, with the search for lower states, in our DFT code, 5 runs (169 atoms): 48 to 56 s each on one H100.", "HSE06 saddle search and single point, in our DFT code, 3 runs (169 atoms): 29 to 45 s each on one H100.", "HSE06 relaxation and single point, in our DFT code, 2 runs (169 atoms): 22 to 30 s each on one H100.", "the whole cell's rough r²SCAN force constants, by finite differences, in our DFT code, 6 runs (169 atoms): 204 to 223 s each on one H100.", "single points in r²SCAN, HSE06, DD-PBE0, HISS, with the search for lower states, in our DFT code, 5 runs (169 atoms): 45 to 79 s each on one H100."]}